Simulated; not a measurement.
{"formula": "Pd9AgSb2", "space_group": "P4/mmm", "property": "relaxed structure and formation energy", "method": {"name": "r²SCAN", "program": "dft", "known_error": "On alloys and other crystals with few anions or none in our tests, it missed measured formation enthalpies by 0.05 eV per atom and volumes by 1.5% on average. Its competing phases and elements may have used any of our builds. Put on one zero, their energies agreed within 0.13 meV per atom in nine of ten, but about one magnetic run in fifty ended in another state."}, "notes": ["A learned potential took the relaxation's first steps, and DFT finished it. No distortion of lower symmetry was looked for, except any that an order of spins or orbitals brings, so the crystal may be unstable against one.", "The values with spin–orbit coupling rest on a further run, with no atom moved. All the others leave it out.", "The hull is built from a list of measured and predicted phases of these elements, in the same method. Most of those were relaxed by a learned potential and then loosely by DFT, which in a few left the potential's cell as it was.", "In our tests the cohesive energies of 22 transition metals missed by 0.4 eV per atom on average, and a compound carries its elements' errors in proportion.", "The states at the Fermi level are averaged over about 0.1 eV.", "A label such as Pd1 counts that element's sites, in the structure's order.", "The formation energy is relative to fcc Pd (ferromagnetic in r²SCAN, unlike the real metal; the moments lower that metal by about 10 meV per Pd atom), fcc Ag and rhombohedral Sb.", "Our list of phases has no other structure of this formula, so none was compared."], "values": {"formation_energy_eV_per_atom": -0.286, "energy_above_hull_meV_per_atom": 27, "cohesive_energy_eV_per_atom": 4.02, "band_gap_eV": 0.0, "states_at_fermi_level_per_eV_per_atom": 0.48, "unenhanced_sommerfeld_coefficient_mJ_per_K2_per_mol_of_atoms": 1.14, "density_g_per_cm3": 11.34, "volume_Å3_per_atom": 15.97, "magnetic_order": "none", "formation_energy_with_spin_orbit_eV_per_atom": -0.281, "band_gap_with_spin_orbit_eV": 0.0, "states_at_fermi_level_with_spin_orbit_per_eV_per_atom": 0.48, "dimensions_of_bonding": 3, "is_polar": false, "nearest_neighbours_Å": {"Pd–Sb": 2.74, "Pd–Pd": 2.8, "Pd–Ag": 2.82}, "neighbours": {"Pd1": "8 Pd at 2.82 Å and 4 Ag at 2.83 Å [cuboctahedron]", "Pd2": "8 Pd (4 at 2.80 and 4 at 2.83 Å) and 4 Sb at 2.91 Å [cuboctahedron]", "Pd3": "8 Pd (4 at 2.80 and 4 at 2.85 Å) and 4 Sb at 2.84 Å [cuboctahedron]", "Pd4": "2 Sb at 2.74 Å, 8 Pd (2 at 2.82, 4 at 2.83 and 2 at 2.85 Å) and 2 Ag at 2.82 Å [cuboctahedron]", "Ag": "12 Pd (8 at 2.82 and 4 at 2.83 Å) [cuboctahedron]", "Sb": "12 Pd (4 at 2.74, 4 at 2.84 and 4 at 2.91 Å) [cuboctahedron]"}, "shortest_distances_of_other_pairs_Å": {"Ag–Sb": 3.86}, "lowest_mixture_of_other_formulas": [{"formula": "Pd5Sb", "space_group": "C2/m", "share_of_atoms": 0.689, "formation_energy_eV_per_atom": -0.315, "structure_is_by_analogy": true}, {"formula": "Pd20Sb7", "space_group": "R-3", "share_of_atoms": 0.2, "formation_energy_eV_per_atom": -0.439, "structure_is_from": "the Materials Project"}, {"formula": "PdAg3", "space_group": "P4/mmm", "share_of_atoms": 0.111, "formation_energy_eV_per_atom": -0.075, "structure_is_by_analogy": true}], "energy_above_that_mixture_meV_per_atom": 27}, "structure": {"cell": {"a": 4.007, "c": 11.938}, "sites": [["Pd", "1a", 0, 0, 0], ["Pd", "2e", 0, 0.5, 0.5], ["Pd", "2g", 0, 0, 0.3367], ["Pd", "4i", 0, 0.5, 0.1668], ["Ag", "1c", 0.5, 0.5, 0], ["Sb", "2h", 0.5, 0.5, 0.3235]], "relaxed_in": "r²SCAN", "before_relaxation": {"source": "a calculated one from the Alexandria database", "space_group": "P4/mmm", "cell": {"a": 4.043, "c": 12.064}, "sites": [["Pd", "1a", 0, 0, 0], ["Pd", "2e", 0, 0.5, 0.5], ["Pd", "2g", 0, 0, 0.337], ["Pd", "4i", 0, 0.5, 0.1674], ["Ag", "1c", 0.5, 0.5, 0], ["Sb", "2h", 0.5, 0.5, 0.3239]]}}, "notes_on_the_results": {"notes": ["No lower state came from starting with parallel or opposed spins."]}, "run_times": {"relaxation_and_ground_state": ["The learned potential PET-MAD, first guess at the structure, which DFT may not use (12 atoms): 10 s on 4 vCPUs (Intel Xeon).", "r²SCAN single point, 9 runs (12 atoms): from 7 s (243 k-points, light settings) to 20 s (243 k-points, spin-polarised, light settings) on 4 vCPUs (AMD EPYC), summing to 1.8 min.", "r²SCAN single point, 3 runs (24 atoms, spin-polarised, light settings): from 11 s (98 k-points) to 17 s (128 k-points) on 16 vCPUs (AMD EPYC), summing to 44 s.", "r²SCAN relaxation (12 atoms, 196 k-points, 5 steps): 10 s on 16 vCPUs (AMD EPYC).", "r²SCAN single point with band energies (12 atoms, 256 k-points, bands at 115 k-points): 9 s on 16 vCPUs (AMD EPYC).", "r²SCAN single point with density of states (12 atoms, 147 k-points, 1,176-point k-mesh for the density of states): 15 s on 16 vCPUs (AMD EPYC).", "r²SCAN+SOC single point with density of states (12 atoms, 147 k-points, 1,176-point k-mesh for the density of states): 28 s on 16 vCPUs (AMD EPYC).", "Together these used 36 vCPU-minutes."]}}